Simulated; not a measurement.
{"formula": "Zr2CoAl3", "space_group": "P6_3/mmc", "property": "optical response and colour of a metal", "method": {"name": "r²SCAN", "program": "dft", "known_error": "In our tests on 21 metals, its reflectance near 633 nm missed the measured one by 4 percentage points in the median, but by 19 to 28 in copper, TiN and AuAl₂, and in an earlier test by 38 in VN."}, "notes": ["The spectrum is that of independent particles, without local fields or spin–orbit coupling. The free electrons' damping isn't calculated, but taken as 0.1 eV. The transitions between bands are smeared by 0.1 eV, and their lifetimes, which would smooth peaks and dips, are left out.", "A reflectance is a flat surface's at normal incidence, and the colour is that of its mirror reflection in daylight. They and ε are means over polarisations. The film is free-standing and has that mean ε, and the sunlight is AM1.5G. The sphere is far smaller than the wavelength, and a value for a range is a mean over photon energy.", "These are the figures of the magnetic order that is given, and can change much with that order. The plasma energy and colour can be far off if the moments are false.", "The lowest plasmon is taken as the first energy at which ε₁ rises through zero with an ε₂ under 2, or under 5 if that zero is sharp. The strongest peak of energy loss can lie far higher. Over 8 eV ε₁ often grazes zero, so the plasmon can be many eV wide, and another zero could have counted. Its energy hasn't been tested against measurement.", "The remaining notes are on the crystal's structure and ground state.", "r²SCAN puts the magnetic metals Cr, Fe and Co too low in energy beside many of their compounds, so one that has been made can seem unstable, most of all where that element is among its competing phases.", "r²SCAN can give a metal moments that are too large, or that the real one lacks, and can choose the wrong order."], "caution": "The crystal's structure or ground state is in some doubt; see the notes after the results.", "values": {"unscreened_plasma_energy_of_free_electrons_eV": 2.76, "least_unscreened_plasma_energy_over_polarisations_eV": 2.59, "polarisation_of_plasmon_and_onset": "along c", "lowest_plasmon_eV": 17.2, "interband_onset_eV": null, "reflectance_percent": {"450 nm": 50, "550 nm": 53, "633 nm": 52, "650 nm": 52}, "permittivity_at_633_nm": {"ε1": 5.4, "ε2": 22}, "interband_ε2": {"0.5 eV": 43, "0.75 eV": 53, "1 eV": 42, "1.25 eV": 32, "1.5 eV": 22, "2 eV": 22, "3 eV": 15, "5 eV": 9.3}, "colour_CIELAB": {"L*": 78, "a*": -1, "b*": 3, "C*": 3}, "sunlight_absorbed_by_an_opaque_piece_percent": 44, "daylight_through_a_10_nm_film_percent": 21, "width_of_hyperbolic_range_eV": 0.0, "absorption_of_a_small_sphere_in_water_um2_per_um3": {"400 to 700 nm": 14, "700 to 1350 nm": 5.1}, "mean_interband_ε2_from_800_to_2500_nm": 40}, "structure": {"cell": {"a": 5.264, "c": 8.305}, "sites": [["Zr", "4f", "1/3", "2/3", 0.0623], ["Co", "2a", 0, 0, 0], ["Al", "6h", 0.834, 0.668, 0.25]], "relaxed_in": "r²SCAN", "starting_structure": "a calculated one from the Alexandria database"}, "ground_state": {"method": "r²SCAN", "program": "dft", "energy_above_hull_meV_per_atom": 3, "magnetic_order": "ferromagnetic"}, "notes_on_the_results": {"notes": ["The free electrons' plasma energy is 2.76 eV (2.6 across c and 3.1 along c). The plasmon is given for light polarised along c, where the crystal conducts best. That polarisation's ε₁ first rises through zero at 0.41 eV, but with an ε₂ of 43 that is too damped to count as a plasmon. The lowest zero that is sharp, or has little loss, is the plasmon at 17.20 eV.", "Up to 8 eV, the mean ε₂ of the transitions between bands has local peaks of 53 at 0.8 eV and 11 at 5.8 eV. For light polarised along c, the ε₂ of the transitions between bands is already over 1 at 0.3 eV, the lowest energy that is looked at, so no onset is given. A clear window, in which it stays under 1 just above the plasmon, is looked for only where the plasmon lies under 5 eV.", "The absorption of a small sphere of it in water has no strong, clear peak between 0.5 and 5 eV, but rises to 45 μm² per μm³ by 5 eV. The sphere's plasmon needs ε₁ near −3.5 and a small ε₂.", "From 2.62 eV to 3.51 eV, ε₁ is negative for one polarisation and positive for another, and that is the widest of several such stretches. But to count as hyperbolic it has to be larger in size than ε₂ in both, and no such range is 0.05 eV wide. Within that stretch it comes nearest at 3.16 eV, where ε is 1.8 + 14i across c and −2.1 + 14i along c.", "The remaining notes are on the crystal's structure and ground state.", "Learned potentials relaxed some other structures of this formula and put them higher, and DFT didn't calculate them, so one may still be lower."]}, "run_times": {"this_property": ["r²SCAN single point with independent-particle optics (12 atoms, 600 k-points, 144 bands, k·p interpolation between the k-points, spin-polarised): 70 s on 16 vCPUs (AMD EPYC)."]}}